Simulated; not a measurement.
{"formula": "K2CeI6", "space_group": "R-3", "property": "band gap", "method": {"name": "HSE06, without phonons or spin–orbit coupling, but for the values that name the coupling", "program": "dft", "known_error": "In our three tests on gaps that end in an empty f level, HSE06 without spin–orbit coupling lay 0 to 1.1 eV above the measured optical gap."}, "notes": ["The change that spin–orbit coupling makes to the gap is from HSE06 made self-consistent with it.", "Coordinates of k are in the reciprocal axes of the conventional cell.", "The remaining notes are on the crystal's structure and ground state.", "r²SCAN leaves the 4f electron of trivalent Ce at the Fermi level, which can make an insulator a metal. A partly filled 4f shell has several states in r²SCAN, and a calculation can end in one that is up to 0.1 eV per atom above the lowest."], "caution": "The crystal's structure or ground state is in some doubt; see the notes after the results.", "values": {"band_gap_eV": 1.96, "gap_type": "indirect", "valence_top_at": "Γ", "conduction_bottom_at": "zone-boundary point k = (0, 0, 1.5)", "least_direct_gap_eV": 2.06, "least_direct_gap_at": "zone-boundary point k = (0, 0.5, 1)", "band_gap_with_spin_orbit_eV": 1.73, "least_direct_gap_with_spin_orbit_eV": 1.88}, "structure": {"cell": {"a": 8.306, "c": 19.791}, "sites": [["K", "6c", 0, 0, 0.2847], ["Ce", "3a", 0, 0, 0], ["I", "18f", 0.0768, 0.3305, 0.0865]], "relaxed_in": "r²SCAN+rVV10", "starting_structure": "a calculated one, made by putting other elements into a structure from the Materials Project or the Crystallography Open Database and relaxing it with the learned potential PET-OMat"}, "ground_state": {"method": "r²SCAN+rVV10", "program": "dft", "energy_above_hull_meV_per_atom": 44, "band_gap_eV": 1.11, "band_gap_with_spin_orbit_eV": 0.94, "magnetic_order": "none"}, "notes_on_the_results": {"notes": ["The remaining notes are on the crystal's structure and ground state.", "The crystal's relaxation moved far from the starting structure.", "Another structure of this formula, one from Alexandria in space group P2_1/c, lies 23 meV per atom below the crystal.", "Its Ce comes out tetravalent, with no moment, which is doubtful in a compound without N, O, F or Cl: in our tests Ce was trivalent in all 30 such compounds that had a gap and a measured structure, though most of their formulas ask for that. So the real crystal, if it exists, may have moments on Ce, and then a narrower gap or none, whatever the method's usual error."]}, "run_times": {"this_property": ["HSE06 single point with band energies (9 atoms, 50 k-points, bands at 2 k-points): 4.5 min on 16 vCPUs (Intel Xeon).", "HSE06 single point (9 atoms, 2×2×2 k-mesh): 22 s on 16 vCPUs (AMD EPYC).", "HSE06+SOC single point (9 atoms, 2×2×2 k-mesh): 2.4 min on 16 vCPUs (AMD EPYC).", "Together these used 1.9 vCPU-hours."]}}